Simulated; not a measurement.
{"fragment": "CHC(CH)N", "formula": "C3H2N", "face": "CoSi₂(110)", "about": "Part of a network of reactions for the thermal atomic layer deposition of CoSi2 on itself. The slab was cut from the crystal at rev-vdW-DF2's lattice (a = 5.349 Å), and is 7.6 Å thick, with its lowest 60% of atoms held and Co and Si outermost. In rev-vdW-DF2 its surface energy is 16% above that of the lowest face that was tried, (111), at chemical potentials midway between those of the film's equilibria with its two neighbouring solids. In rev-vdW-DF2's tests of this slab with Cl, CO and an adatom, a finer k-mesh than the energies' moved an energy of adsorption by up to 0.03 eV (1.8%), a wider cell (where the site was the same) by 0.02 eV (1.3%), and more held layers by 0.03 eV (1.8%), where the percentages are of those energies' mean size.", "method": "Plane-wave PAW DFT. rev-vdW-DF2 made the structures and vibrations, from starts that learned potentials proposed, and r²SCAN+rVV10, optB88-vdW and RPBE are single points on those structures. optB88-vdW is close kin to rev-vdW-DF2, so their agreement shows little, and RPBE has no dispersion, so it binds large fragments too weakly. A star marks what is adsorbed. Each fragment is alone in its cell on a clean face, where a film that grows is crowded and rough. Energies are electronic, with no zero-point energy unless they say so. The slab is Co30Si60, with its lowest 54 atoms held, in a cell of 1.21 nm² by 22.5 Å, with a dipole correction. Its k-mesh is 2×2 shifted for structures and 3×3 shifted for energies, which are extrapolated from a Gaussian smearing of 0.2 eV. Each energy had a search for lower electronic states. rev-vdW-DF2's also tested for a magnet, and the other methods have spin only where it found one. Free molecules and solids were relaxed in rev-vdW-DF2 too, in cells and meshes of their own, and each method has one cutoff for them and the slab. Atoms count as bonded within 1.22 times the sum of their covalent radii plus 0.1 Å, and hollows of different stacking aren't told apart. Wavenumbers are with the slab held still, so by the reduced mass the stretch of a bond to one of its atoms is too low, by up to about half where that atom is much the lighter.", "search": "The learned potential PET-MAD relaxed 112 starts, which were made by docking it at random sites. It then tried 64 changes to the lowest. Another learned potential relaxed 144 more starts. DFT relaxed 2 of the proposed structures.", "known_errors": ["Against 9 binding energies of H, O and small molecules on Ru, Rh and Ir, derived from measurements, the mean absolute error was 0.33 eV (29% of the mean size) in rev-vdW-DF2, 0.49 (43%) in r²SCAN+rVV10, 0.33 (29%) in optB88-vdW and 0.29 (25%) in RPBE. In rev-vdW-DF2, all of them were too strong. RPBE's error is mostly that of NH₃ and two alkanes, which it binds too weakly or not at all. In rev-vdW-DF2, 7 differences between them of over 0.2 eV (0.61 on average) were 25% off, and 100% had the right sign. So rev-vdW-DF2 missed our pass mark (0.2 eV and 25%, with differences under 50% off and 85% right in sign). Trends between faces are barely tested. No measured case had a halogen, a precursor or a large ligand, or was on Mo or a compound.", "A random 75 early fragments were searched again, about three times as hard and from another seed. In rev-vdW-DF2 that found a state over 0.1 eV lower (3% of a mean formation energy) in 6 of them, by at most 0.8 eV. The larger ones among them had had about 50 to 65 starts on PET-MAD, where later ones have 112."], "first_starts_that_became_something_else_on_PET-MAD": {"cyclo[C(CH)CHN]*": 11, "CHCHCN*": 3, "CHC(C)N* + H*": 3, "CHCNCH*": 2, "others": 2}, "formation_energy_eV": {"reaction": "3 CH4(g) + NH3(g) → CHC(CH)N* + 6.5 H2(g)", "rev-vdW-DF2": 3.07, "r²SCAN+rVV10": 3.37, "optB88-vdW": 3.07, "RPBE": 4.53, "range": "1.46 eV, 42% of their mean size (0.30 eV without RPBE)", "signs": "agree"}, "in_rev-vdW-DF2": {"bonded": "C to 1 Co and 1 Si (×2); N to 2 Si", "bonds_to_the_slab_Å": {"C1–Si(s)": [1.87], "C1–Co(s)": [2.03], "C4–Si(s)": [1.87], "C4–Co(s)": [2.03], "N6–Si(s)": [1.83, 1.83]}, "own_bonds_Å": {"C1–H2": 1.1, "C1–C3": 1.49, "C3–C4": 1.49, "C4–H5": 1.1, "C3–N6": 1.33}, "bader_charge_e": -2.79, "bader_charges_e": {"C1": -0.87, "H2": 0.07, "C3": 0.56, "C4": -0.87, "H5": 0.07, "N6": -1.74}, "work_function_eV": {"clean": 5.09, "with_it": 4.83}, "d_band_centre_of_the_bonded_atoms_when_clean_eV": -1.17, "largest_move_of_a_slab_atom_Å": 0.13, "wavenumbers_cm-1": "277 336 374 423 472 511 548 585 622 701 767 896 1013 1084 1141 1358 2984 2986", "poses_and_their_eV_above_it_on_the_structures_mesh": [["C to 1 Co and 1 Si (×2); N to 2 Si", 0.0], ["C to 1 Co and 1 Si; C to 2 Si; N to 1 Co and 1 Si", 0.1]], "structure_Å": "C1 0.00 0.00 1.32; H2 0.47 -0.11 2.31; C3 -1.47 0.24 1.31; C4 -2.46 -0.87 1.32; H5 -2.75 -1.26 2.31; N6 -1.89 1.44 0.94; Co(s) 1.14 1.12 0.07; Si(s) 0.55 -1.23 0.03; Co(s) -4.05 -0.71 0.07; Si(s) -2.11 -2.17 0.02; Si(s) -3.42 1.46 -0.06; Si(s) -0.71 2.42 -0.06"}, "run_times": ["a search for a fragment's poses with the learned potential PET-MAD (96 atoms): 794 s on 16 vCPUs (Intel Xeon).", "relaxations with a learned potential, and not DFT (96 atoms): 21 s on one shared H100.", "rev-vdW-DF2 relaxation of a slab, 3 runs (90 to 96 atoms): 25 to 179 s each on 16 vCPUs (AMD EPYC, Intel Xeon).", "rev-vdW-DF2 single point on a slab, with a search for lower electronic states, 4 runs (90 to 96 atoms): 28 to 316 s each on 16 vCPUs (AMD EPYC).", "r²SCAN+rVV10 single point on a slab, with a search for lower electronic states, 2 runs (90 to 96 atoms): 127 to 234 s each on 16 vCPUs (AMD EPYC, Intel Xeon).", "optB88-vdW single point on a slab, with a search for lower electronic states, 2 runs (90 to 96 atoms): 46 to 126 s each on 16 vCPUs (Intel Xeon).", "RPBE single point on a slab, with a search for lower electronic states, 2 runs (90 to 96 atoms): 30 to 50 s each on 16 vCPUs (AMD EPYC, Intel Xeon).", "rev-vdW-DF2 force constants of an adsorbate by finite differences in the DFT code (96 atoms): 929 s on 16 vCPUs (Intel Xeon)."]}